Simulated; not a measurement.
{"formula": "GeSi", "space_group": "F-43m", "property": "a dopant's or impurity's charge states, levels and formation energy", "of": {"defect": "interstitial O"}, "series": ["Guests between the atoms in GeSi (F-43m)", "O between the atoms in different crystals"], "results": {"r²SCAN": {"method": {"name": "r²SCAN supercell at one k-point, searched from several starting structures in PBEsol, corrected for its size, and set against HSE06's band edges, with the energies of the states that are stable or nearly so from a larger supercell of 128 atoms at four k-points", "program": "VASP 6.6.1 for the supercells and the alignment of the band edges, and our DFT code for the host's permittivities, gap in HSE06 and competing phases, with our own scripts for the search, the relaxations and the size correction", "known_error": "As it's run here, against 10 measured levels of interstitials (all in Si or Ge), this method was 0.08 eV off on average, or 7% of the gap (18% at worst), where guessing mid-gap is 27% off. Any that it didn't find in the gap (2) count as at its edge. That passed our mark. The tests of the method as it's run here weren't blind: the calculation, and our rules for which values count, were refined after results on those cases had been seen, though nothing was fitted to them. Formation energies were checked only for 8 interstitial 3d metals in Si, and were 0.43 eV (16%) from measured ones on average, and mostly too low.", "formation_energies": "They are VASP's, all raised by 0.05 eV, which is our DFT code's difference from it on single points at a charge of 0, each with its own elements. That is because VASP's PAW files here are lighter."}, "values": {"host_band_gap_in_HSE06_eV": 1.09, "stable_charges": [0], "further_charges_may_be_stable": true, "transition_levels": [], "formation_energy_with_fermi_level_at_valence_band_top_eV": {"0": 2.55}, "formation_energy_with_fermi_level_in_mid_gap_eV": 2.55, "growth_for_these_energies": {"favours_the_defect": "most", "chemical_potentials_from_elements_at_0_K_eV": {"O": -4.53}, "in_equilibrium_with": ["the phases into which the crystal would decompose, in its place", "elemental Si", "solid SiO₂ from the Materials Project"]}}, "bader_charges": {"method": "Bader's partition of r²SCAN's density in our DFT code, on VASP's structures and spins, in units of e. They are usually much smaller than formal charges.", "by_the_cell's_charge": {"0": {"guest": -1.51, "nearest_neighbours": [{"element": "Ge", "count": 1, "mean_charge": 0.17, "in_the_perfect_crystal": -0.35}, {"element": "Si", "count": 1, "mean_charge": 1.27, "in_the_perfect_crystal": 0.35}]}}}, "second_code": {"method": "Our DFT code repeated the stable states in r²SCAN as single points on VASP's structures and spins, with its own PAW files and its own energies of the elements. It then searched each for a lower electronic state, with the spin free and the atoms held. The structures, the band edges, any change in a larger supercell and any hydrogen-like estimate are taken from the first calculation, so those aren't checked.", "formation_energy_from_the_elements_in_mid_gap": {"VASP_eV": -2.03, "dft_eV": -1.98, "difference_as_percent": 2.7}, "search_by_charge": {"0": "It found no state more than 0.05 eV lower."}}}, "HSE06": {"method": {"name": "HSE06 supercell at one k-point, with the atoms relaxed from where r²SCAN left them after a search in PBEsol, and corrected for its size, with r²SCAN's changes of energy in a larger supercell of 128 atoms at four k-points", "program": "Our DFT code, after the semilocal runs in VASP 6.6.1, with our own scripts for the search, the relaxations and the size correction", "known_error": "As it's run here, against 9 measured levels of interstitials (all in Si or Ge), this method was 0.13 eV off on average, or 12% of the gap (28% at worst), where guessing mid-gap is 26% off. Any that it didn't find in the gap (2) count as at its edge. That missed our pass mark, since it lacked over a fifth of the levels. It gave no value for 1 more. The tests of the method as it's run here weren't blind: the calculation, and our rules for which values count, were refined after results on those cases had been seen, though nothing was fitted to them."}, "values": {"host_band_gap_eV": 1.09, "stable_charges": [0], "further_charges_may_be_stable": true, "transition_levels": []}}, "DD-RSH-CAM": {"method": {"name": "DD-RSH-CAM supercell at one k-point, with the atoms relaxed from where r²SCAN left them after a search in PBEsol, and corrected for its size, with r²SCAN's changes of energy in a larger supercell of 128 atoms at four k-points", "program": "Our DFT code, after the semilocal runs in VASP 6.6.1, with our own scripts for the search, the relaxations and the size correction", "known_error": "As it's run here, against 9 measured levels of interstitials (all in Si or Ge), this method was 0.23 eV off on average, or 20% of the gap (54% at worst), and mostly too high, where guessing mid-gap is 26% off. Any that it didn't find in the gap (2) count as at its edge. That missed our pass mark, since it lacked over a fifth of the levels. It gave no value for 1 more. The tests of the method as it's run here weren't blind: the calculation, and our rules for which values count, were refined after results on those cases had been seen, though nothing was fitted to them."}, "values": {"host_band_gap_eV": 1.01, "stable_charges": [0], "further_charges_may_be_stable": true, "transition_levels": []}}}, "formation_energy_from_the_elements_in_mid_gap": {"about": "The guest comes from its element at 0 K, and any atom that it replaces returns to its own, so no compound limits their chemical potentials. The Fermi level is in the middle of HSE06's gap, and each method has its own lowest charge there. The elements have r²SCAN's structures and magnetic orders in each method, but for weak moments and moves worth under 0.05 eV, and any change that r²SCAN found in a larger supercell is added in each. Unless it's noted otherwise, the r²SCAN and rev-vdW-DF2 values are VASP's, shifted by our DFT code's difference from it on single points in r²SCAN. The HSE06 value comes from the same code and supercells as its levels, with no dispersion forces. The rev-vdW-DF2 value comes from single points in VASP on r²SCAN's structures and spins, at each charge within 0.5 eV of the lowest in r²SCAN. HSE06's and rev-vdW-DF2's formation energies haven't been checked against measurements.", "r²SCAN": {"program": "VASP, shifted towards our DFT code", "charge": 0, "energy_eV": -1.98}, "HSE06": {"program": "our DFT code", "charge": 0, "energy_eV": -1.78, "by_charge_with_fermi_level_at_valence_band_top_eV": {"0": -1.78}}, "rev-vdW-DF2": {"program": "VASP, shifted towards our DFT code", "charge": 0, "energy_eV": -1.95}, "agreement": {"on_the_sign": "they agree", "spread_eV": 0.2, "spread_as_percent_of_the_mean_size": 11}}, "explaining_quantities": {"about": "These are for the first supercell, and the charges that came out stable, except those whose energy is only an estimate. Each functional relaxes from the last one's structure, and stops once it's predicted to gain under 8 meV more (16 in r²SCAN, after its first step), so distances may be a few hundredths of an Å off its own minimum, or still the last one's. One k-point can split bonds that should be equal, by as much as 6% for a soft centre in a narrow gap, and so a splitting of that size doesn't show a real distortion. A guest's move off its site may be false too. Orbitals are Kohn–Sham ones at the supercell's one k-point, which misses the band edges, and count from that functional's own valence-band top with no correction for the cell's charge, so they aren't transition levels. The nearest atoms needn't all be bonded.", "host_band_edges_on_r²SCAN's_structure_with_the_mean_potentials_aligned": {"r²SCAN": {"valence_band_top_eV": 0.0, "conduction_band_bottom_eV": 0.78}, "HSE06": {"valence_band_top_eV": -0.21, "conduction_band_bottom_eV": 0.89}}, "host_static_permittivity_in_r²SCAN_principal_values": [13.0, 13.0, 13.0], "r²SCAN": {"moments_and_shares": "within VASP's atomic spheres", "by_charge": {"0": {"nearest_atoms_Å": {"Si": [1.62, 3.0], "Ge": [1.83, 2.74]}, "largest_move_of_a_host_atom_Å": 0.47, "the_cell's_moment_μB": 0, "highest_filled_orbital": {"eV": -0.28, "percent_on_the_guest": 0}, "lowest_empty_orbital": {"eV": 1.28, "percent_on_the_guest": 1}}}}, "HSE06": {"moments_and_shares": "Hirshfeld's and Voronoi's, in our DFT code", "by_charge": {"0": {"nearest_atoms_Å": {"Si": [1.61, 3.01], "Ge": [1.78, 2.77]}, "largest_move_of_a_host_atom_Å": 0.44, "the_cell's_moment_μB": 0, "highest_filled_orbital": {"eV": -0.36, "percent_on_the_guest": 0}, "lowest_empty_orbital": {"eV": 1.62, "percent_on_the_guest": 0}}}}, "DD-RSH-CAM": {"moments_and_shares": "Hirshfeld's and Voronoi's, in our DFT code", "by_charge": {"0": {"nearest_atoms_Å": {"Si": [1.59, 3.01], "Ge": [1.77, 2.77]}, "largest_move_of_a_host_atom_Å": 0.42, "the_cell's_moment_μB": 0, "highest_filled_orbital": {"eV": -0.34, "percent_on_the_guest": 0}, "lowest_empty_orbital": {"eV": 1.52, "percent_on_the_guest": 0}}}}}, "structure": {"host": {"relaxed_in": "r²SCAN", "relaxed_by": "our DFT code", "cell": {"a": 5.547}, "sites": [["Ge", "4a", 0, 0, 0], ["Si", "4c", 0.25, 0.25, 0.25]], "starting_structure": "a calculated one from the Materials Project"}, "defect_in_r²SCAN": {"supercell_vectors_Å": [[-8.32, 0.0, 8.32], [0.0, 8.32, 8.32], [-8.32, 8.32, 0.0]], "the_16_nearest_atoms_from_the_guest_by_charge_Å": {"0": [["Si", 0.59, -1.39, -0.61], ["Ge", -1.28, 0.39, 1.26], ["Ge", 1.93, 0.03, -1.95], ["Si", 0.33, 1.58, 2.52], ["Si", -2.54, 1.58, -0.36], ["Ge", 1.74, -2.69, 1.0], ["Ge", -1.03, -2.68, -1.76], ["Ge", 1.71, 2.81, 0.99], ["Ge", -1.01, 2.81, -1.74], ["Si", 3.12, 1.44, -0.4], ["Si", 0.38, 1.44, -3.14], ["Si", -2.39, -1.36, 2.37], ["Si", 3.11, -1.28, 2.39], ["Si", -2.41, -1.28, -3.14], ["Ge", 1.72, 0.1, 3.79], ["Ge", -3.81, 0.1, -1.75]]}}}, "notes": {"on all the methods": ["Charges from 0 to −2 were calculated, in a supercell of 54 atoms whose images lie 11.8 Å apart. There, at one mean-value k-point, away from Γ, VASP relaxed 26 defect structures with PBEsol, and then, with r²SCAN, the best at each charge that the defect held. A relaxation stops, often at its first step in the second functional, once it is predicted to gain under 4 meV more in the first or 8 meV in the second (16 after its first step), and that gain is counted. One that runs out of steps may have up to 50 meV left. The size correction (after Kumagai and Oba) uses a static permittivity of 13.0. Of the structures in PBEsol, 12 began from random places, at a charge of 0. Where PBEsol left other forms near the best there, the lowest few were relaxed in r²SCAN too. Last, two in PBEsol began from the best structure of a nearby charge. That stage found no clearly lower state that is counted. Since the first supercell's size can decide between close structures, three more of them, at a charge of 0, were relaxed in r²SCAN in a larger one too. No clearly lower state came of that.", "No run was made at a positive charge, since the search stops where PBEsol shows no level of the defect's own for more holes, so such a state isn't ruled out.", "Only its likeliest places and some random ones were calculated, so a lower one may have been missed.", "A guest that takes a host atom's site, and leaves that atom between the others, can count as this defect too, but the search often misses such forms. The values aren't compared with those of the two as separate defects, which may cost less.", "Only the nearest neighbours are listed, so longer bonds may be left out.", "Every value leaves out spin–orbit coupling, which in r²SCAN narrows the host's gap by 0.06 eV (7%).", "The host was relaxed with its symmetry kept. On a coarser k-mesh that both codes took, VASP's gap with the supercell's PAW files differs from our DFT code's in HSE06 by +0.009 eV (+0.9%), and in DD-RSH-CAM by +0.058 eV (+5.8%). The conduction-band bottom is set by our DFT code's gap, so depths below it from VASP's cells would change by as much against VASP's own.", "DD-RSH-CAM's share of exact exchange comes from the electronic permittivity in r²SCAN, and wasn't made self-consistent. Fitted to the screening in the random-phase approximation on r²SCAN's bands, its inverse range is 1.22 Å⁻¹.", "The search can still miss a lower structure. In 91 settled defects of a random sample, twelve further random starting structures at each charge that they held lowered the least energy at some Fermi level by over 0.1 eV in 11, in r²SCAN's first supercell. The median of those falls was 0.4 eV (17% of the gap), and the largest 1.9 eV. Counting unstable charges too, 27 of 424 states fell by over 0.1 eV. This record's values include no such further random structures.", "To scale any error here, 0.1 eV is 9.1% of this crystal's gap in HSE06. The tests and other runs of ours that the methods' notes cite mostly used earlier builds of the programs."], "on r²SCAN": ["Aligned by the mean electrostatic potential, HSE06's valence-band top lies 0.21 eV below r²SCAN's, and its conduction-band bottom 0.11 eV above r²SCAN's, whose gap is 0.78 eV with the supercell's settings. Unless it is said below, a deep level stays put while those edges move, so its depth changes by that edge's shift.", "With r²SCAN, VASP also relaxed the states that are stable or nearly so in a larger supercell, of 128 atoms whose images lie 15.7 Å apart, and corrected them likewise. That changed their energies by +0.39 eV at 0. In that cell they and the perfect crystal were last relaxed with four k-points in place of one, which by itself changed their energies by up to 0.21 eV. The results include those changes, while the structures are the first cell's. Any other charge takes the change of the nearest one that was repeated. Counting from the valence-band top, the first cell alone gave no level in the gap. A still larger cell might move the formation energy by up to as much again, either way.", "The defect is neutral at every Fermi level, with no level in the gap. No negative state was found to be stable in the gap (though the crossing (0/−2) lies only 0.48 eV inside the conduction band).", "At a charge of 0, it has 1 Si at 1.62 Å and 1 Ge at 1.83 Å.", "These energies put the crystal 14 meV per atom above its competing phases of other formulas, which is within the functional's error, so it is taken as level with them, which narrows the chemical potentials' range or fixes them. From its element at 0 K, whatever else that would form, it costs 4.53 eV less.", "O₂ is taken as no richer than at 1000 K and 1 bar, and all else is at 0 K.", "The chemical potentials rest on energies at 0 K in r²SCAN, by our DFT code, of the elements, the host and any competing phases, each relaxed within its symmetry and searched for lower magnetic states in small cells. Those phases were picked from lists of known and predicted crystals by earlier calculations and learned potentials' estimates, so one may have been missed. Unmeasured cells that seem to be only the host with a little of the guest weren't counted."], "on HSE06": ["Our DFT code then relaxed the perfect cell and two of the defect's structures in HSE06, on the same lattice. The perfect cell's atoms hardly moved. The valence-band top is the perfect cell's highest level, moved by HSE06's step from its k-point to the true top, and the gap of 1.1 eV is HSE06's by our DFT code.", "At each structure's end our DFT code searched for a lower electronic state, with the net spin free. The atoms were held in that search, so it can miss a state that is lower only once they have moved. For the states that count it found none more than 0.03 eV lower.", "With r²SCAN, VASP also relaxed the states that are stable or nearly so in a larger supercell, of 128 atoms whose images lie 15.7 Å apart, and corrected them likewise. That changed their energies by +0.39 eV at 0. In that cell they and the perfect crystal were last relaxed with four k-points in place of one, which by itself changed their energies by up to 0.21 eV. HSE06 wasn't run in that cell, and its energies at those charges are given the same changes. Any other charge takes the change of the nearest one that was repeated.", "The defect is neutral at every Fermi level, with no level found in the gap. No positive state was found to be stable in the gap. No negative state was found to be stable in the gap.", "Counting from the valence-band top, the study from r²SCAN's energies, in the same gap, has no level in the gap.", "At a charge of 0, it has 1 Si at 1.61 Å and 1 Ge at 1.78 Å.", "The defect's own relaxation in HSE06 gained 0.03 eV at 0 and 0.02 eV at −2."], "on DD-RSH-CAM": ["Our DFT code then relaxed the perfect cell and two of the defect's structures in DD-RSH-CAM, on the same lattice. The perfect cell's atoms hardly moved. The valence-band top is the perfect cell's highest level, moved by DD-RSH-CAM's step from its k-point to the true top, and the gap of 1.0 eV is DD-RSH-CAM's by our DFT code. DD-RSH-CAM's share of exact exchange falls from 100% at short range to 8% at long range, which is the inverse of the crystal's electronic permittivity, and is half way between at 0.4 Å.", "At each structure's end our DFT code searched for a lower electronic state, with the net spin free. The atoms were held in that search, so it can miss a state that is lower only once they have moved. For the states that count it found none more than 0.03 eV lower.", "With r²SCAN, VASP also relaxed the states that are stable or nearly so in a larger supercell, of 128 atoms whose images lie 15.7 Å apart, and corrected them likewise. That changed their energies by +0.39 eV at 0. In that cell they and the perfect crystal were last relaxed with four k-points in place of one, which by itself changed their energies by up to 0.21 eV. DD-RSH-CAM wasn't run in that cell, and its energies at those charges are given the same changes. Any other charge takes the change of the nearest one that was repeated.", "The defect is neutral at every Fermi level, with no level found in the gap. No positive state was found to be stable in the gap. No negative state was found to be stable in the gap.", "Counting from the valence-band top, the study from r²SCAN's energies, in HSE06's gap of 1.1 eV, has no level in the gap.", "At a charge of 0, it has 1 Si at 1.59 Å and 1 Ge at 1.77 Å.", "The defect's own relaxation in DD-RSH-CAM gained 0.06 eV at 0 and 0.04 eV at −2."]}, "run_times": ["HSE06 single point, with a search for lower states, in our DFT code (54 atoms): 15 s on one H100.", "HSE06 relaxation, with a search for lower states, in our DFT code, 3 runs (54 to 55 atoms): 11 to 22 s each on one H200.", "HSE06 band edges of the host in our DFT code (2 atoms): 9 s on 16 vCPUs (AMD EPYC).", "DD-RSH-CAM single point, with a search for lower states, in our DFT code (54 atoms): 23 s on one H100.", "DD-RSH-CAM relaxation, with a search for lower states, in our DFT code (54 atoms): 20 s on one H100.", "DD-RSH-CAM band edges of the host in our DFT code (2 atoms): 17 s on 16 vCPUs (AMD EPYC).", "DD-RSH-CAM relaxation, with a search for lower states, in our DFT code, 2 runs (55 atoms): 22 to 27 s each on one H200.", "HSE06 single point of a reference in our DFT code (2 atoms): 10 s on 8 vCPUs (AMD EPYC).", "r²SCAN single point, with a search for lower states, in our DFT code, 2 runs (54 to 55 atoms): 35 to 83 s each on 8 vCPUs (AMD EPYC, Intel Xeon).", "r²SCAN single point of a reference in our DFT code (2 atoms): 9 s on 8 vCPUs (AMD EPYC)."]}